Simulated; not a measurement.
{"formula": "Ag3OF2", "space_group": "C2/m", "property": "magnetic ordering temperature, exchange couplings and magnons", "method": {"name": "r²SCAN linear response, with a classical Monte Carlo", "program": "The DFT code and UppASD 6.0.2", "known_error": "Our tests had too few crystals with such spins to give its error."}, "notes": ["These values belong to the calculated collinear order, which may well not be the real one, and another order would have others.", "The spins are turned slightly, with all the electrons free to relax, and the energy is mapped on E = −Σ J e·e over pairs of unit vectors, so a positive J favours parallel spins.", "The model leaves out anisotropy, which can hold a collinear order against a small gain.", "The Curie–Weiss temperature is much rougher than an ordering temperature, and can have the wrong sign where couplings compete.", "A coupling's neighbours are the number of such pairs that an atom of its first site has, on average.", "With the same couplings, quantum spins S would have mean-field and Curie–Weiss temperatures (S + 1)/S times as large as these classical ones.", "An element's sites are numbered as they come in the structure.", "The remaining notes are on the crystal's structure and ground state.", "r²SCAN can choose the wrong magnetic order, or give one to a crystal that really has none."], "caution": "Some of these results are doubtful; see the notes after them.", "structure": {"cell": {"a": 5.909, "b": 10.424, "c": 5.937, "beta": 112.17}, "sites": [["Ag", "2a", 0, 0, 0], ["Ag", "2d", 0, 0.5, 0.5], ["Ag", "4g", 0, 0.3498, 0], ["Ag", "4h", 0, 0.1422, 0.5], ["O", "4i", 0.3057, 0, 0.7489], ["F", "8j", 0.2134, 0.1929, 0.2371]], "relaxed_in": "r²SCAN", "starting_structure": "a calculated one from the Alexandria database"}, "values": {"neel_temperature_K": null, "mean_field_temperature_K": null, "curie_weiss_temperature_K": 69, "model_keeps_the_order": false, "magnon_bandwidth_meV": null, "mean_spins_with_what_they_induce_μB": {"Ag3": 0.91}, "chief_couplings": [{"pair": "Ag3–Ag3", "distance_Å": 3.13, "neighbours": 1, "spins": "parallel", "J_meV": 23.9}, {"pair": "Ag3–Ag3", "distance_Å": 3.61, "neighbours": 2, "spins": "opposed", "J_meV": 0.7}, {"pair": "Ag3–Ag3", "distance_Å": 5.92, "neighbours": 2, "spins": "parallel", "J_meV": 0.25}, {"pair": "Ag3–Ag3", "distance_Å": 5.92, "neighbours": 2, "spins": "parallel", "J_meV": -0.11}, {"pair": "Ag3–Ag3", "distance_Å": 5.99, "neighbours": 4, "spins": "opposed", "J_meV": 0.22}, {"pair": "Ag3–Ag3", "distance_Å": 6.61, "neighbours": 2, "spins": "opposed", "J_meV": -2.4}, {"pair": "Ag3–Ag3", "distance_Å": 7.31, "neighbours": 2, "spins": "opposed", "J_meV": -1.9}]}, "ground_state": {"method": "r²SCAN", "program": "dft", "energy_above_hull_meV_per_atom": 44, "magnetic_order": "antiferromagnetic"}, "notes_on_the_results": {"notes": ["In this calculation it is an insulator, with a gap of 0.34 eV. That is judged on a k-mesh, between whose points so narrow a gap may close. The moment on O (0.32 μB) counts as induced, and not as a spin. Induced moments are by Hirshfeld's partitioning. Divalent silver is like divalent copper, for which KCuF₃ came out over four times too warm, and it has hardly been tested here.", "All of one atom's couplings add up to: Ag3 +30.3 meV. In such a sum each counts as positive where it favours this order. The model fades them out between 7 and 14 Å, and each sum is of the faded ones, though the chief couplings are given whole. In the model, parallel spins lie 6.2 meV per spin above this order, with the structure held.", "Cooled in UppASD, the model ends in another collinear order, 2.3 meV per spin below this order. That gain is 13.3% of the cooled state's energy. In that state the Ag3–Ag3 pairs at 3.61 Å that are opposed in this order have a mean cosine of +1.00, and the Ag3–Ag3 pairs at 5.99 Å that are opposed in this order have a mean cosine of +1.00.", "In a classical Monte Carlo (UppASD) the cooled state orders at 43 K, against 135 K in mean field. Since that state isn't the collinear order that was calculated, neither of its temperatures is given as a value. Couplings from small turns may not hold so far from the calculated order, so they suggest only that turning some spins would lower it. In one direction the order has next to no stiffness, so the Monte Carlo's figure depends much on the shape of the sample that was simulated, and isn't given as a value.", "The response is on a k-mesh of 90 points, with a smearing of 0.05 eV.", "The model couldn't be checked against the crystal's own energy with parallel spins.", "The remaining notes are on the crystal's structure and ground state.", "The crystal's relaxation began in space group Immm with 6 atoms in the primitive cell, and didn't keep that symmetry.", "Against the structure on which the magnetic orders were first compared, the lowest one's relaxation shifts atoms by up to 0.33 Å.", "Without a U, the gap in r²SCAN of a compound with moments on an open d shell can be several times too narrow."]}, "run_times": {"this_property": ["r²SCAN single point (24 atoms, 48 k-points, spin-polarised, light settings): 20 s on 16 vCPUs (Intel Xeon).", "r²SCAN single point with exchange couplings (24 atoms, 90 k-points, spin-polarised): 2.8 min on 16 vCPUs (Intel Xeon).", "UppASD, classical Heisenberg Monte Carlo temperature scan with the model's ground state (4 spins and 274 couplings per cell, supercells of some thousands of spins): 2.5 min on 2 vCPUs (AMD EPYC).", "Together these used 55 vCPU-minutes."]}}